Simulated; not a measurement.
{"title": "CH₃Cl breaking its C–Cl bond, on bare TiN(100)", "sort": "an etchant's dissociation", "process": "chemical etching, by neutral molecules or atoms in a vacuum, with no ions, light or solvent", "equation": "the surface + CH₃Cl(g) → CH₃ (on 1 Ti) + Cl (on 1 Ti)", "notation": "A star marks an atom that is bound to the rest of the solid, a dot a dangling bond, and (g) one molecule or atom in the gas.", "surface": "bare TiN(100).", "molecules": ["CH₃Cl, chloromethane"], "series": [{"series": "A molecule breaks one of its bonds on a bare surface (the surface: bare TiN(100))", "what_changes": "the etchant", "here": "CH₃Cl"}, {"series": "A molecule breaks one of its bonds on a bare surface (the etchant: CH₃Cl)", "what_changes": "the surface and its site", "here": "bare TiN(100)"}], "method": {"slab": "The slab was cut from the bulk crystal, with 4 atomic layers. The lowest 2 are held at the bulk's places. For this record DFT relaxed all but the 52 held atoms of the slab's 104 (Ti₅₂N₅₂), in a periodic cell of 10.77 by 10.77 Å at 90° (1.16 nm²) that is 22.5 Å high.", "dft": "Plane-wave PAW DFT, with a cutoff of 510 eV (around which the plane waves fade out), a 3×3 mesh of k-points centred on Γ, Gaussian smearing of 0.2 eV and a dipole correction. Each gas is one molecule in a box, at the same cutoff. Structures were converged on r²SCAN+rVV10's own forces, to 0.03 eV/Å unless a doubt says otherwise, by our optimiser, in which a learned potential only chooses the next point. Each energy is then a single point with a search for lower electronic states, magnetic ones included. The values in rev-vdW-DF2 and RPBE are such single points on r²SCAN+rVV10's structures, and not those methods' own minima or saddles. RPBE has no dispersion term, so can put a state that dispersion binds, as it does a large adsorbed molecule, far too high.", "search": "Paths were searched with the potential PET-MAD (PET-MAD-S 1.6, learned from r²SCAN without spin), with D3(BJ) added. From 3 choices of reacting atoms it relaxed 95 poses with the bonds half made, tried to climb from 17 of them to saddles, and drove the bonds from 10 other starts, and found 24 paths, repeats included. The choices were of these sorts: with only Cl drawn to Ti; with Cl drawn to Ti and C to N; with Cl drawn to Ti and C to Ti. 4 of the lowest paths were then tried in DFT. The record gives one that runs downhill from the gas if there is one, and otherwise the lowest, preferring those without side reactions. Each saddle has a negative curvature in DFT, and was followed down on both sides. A lower path, or another reaction altogether, may exist. Any barrier between the gas and the path's start wasn't searched for in DFT. Beside those counts, a second search from 37 new starts, with another learned potential, offered DFT one further path. The lowest product was sought from poses of the whole gas, and then by 386 relaxations in another learned potential, with the fragments set down at random sites or as in like cases' products. DFT relaxed 2 of the forms that those searches gave. The times that are listed leave out those searches' runs on the potentials.", "zero_point_terms": "They are harmonic, from the vibrations of 15 atoms at and around the reacting bonds, with all the others held.", "warnings": "The optimiser's points go through the program's interface for dynamics, which can warn of a trajectory's energy whenever the search jumps to an unrelated structure. A real change of electronic state at a given structure shows against its single point, and is then listed as a doubt."}, "known_errors": ["This sort of step hasn't been checked against measurements. Where 17 saddles from the same search were set against experiments, mostly for small molecules on silicon and metals, r²SCAN+rVV10's energy from the gas was off by 0.38 eV on average (70% of their mean size), and too low in 16. In a related check of 14 measured bonds of H, O, Cl and I atoms to metals, r²SCAN+rVV10 overbound by a mean 12% (28% in the four with a halogen), where RPBE erred by 5%.", "In a random 44 steps with a whole barrier, a harder search from another seed moved that by a mean 0.04 eV (3%), and lowered no highest saddle by over 0.05 eV, but in two it found only a barrier 0.3 or 0.5 eV (5 or 48%) higher. Of eight with a partial or stray path, it lowered one by 1.05 eV (75% of those barriers' mean). Of 11 with no barrier, it gave a saddle in one. ", "Energies are electronic ones, extrapolated to no smearing, with no zero-point, thermal or entropy terms and no spin–orbit coupling. They hold for this slab and coverage, and the slab's size wasn't varied for this case.", "In tests on other adsorbates, a slab of six layers bound them less strongly than this one, by a mean 0.09 eV in r²SCAN+rVV10 (1 to 11%)."], "doubts": ["Some of these results are doubtful; see the notes after them."], "reacting_bonds": {"mechanism_searched": "One C–Cl bond parts. The halves were drawn towards open atoms of the surface, but are free to end anywhere, or to part further.", "site_and_mechanism": "with Cl drawn to Ti and C to N", "bonds_to_break": ["Cl109–C105"], "pairs_that_the_search_drew_together": ["Ti79–Cl109", "N92–C105"]}, "outcome": "One saddle was found on the path. The lowest product found with no other bond of the gas parted is another form of CH₃ (on 1 Ti) + Cl (on 1 Ti).", "values": [{"quantity": "barrier", "definition": "The energy of the saddle less that of the path's start.", "eV": {"r²SCAN+rVV10": 0.41, "rev-vdW-DF2": 0.43, "RPBE": 0.45}, "agreement": "The slab's 2 methods with dispersion span 0.02 eV, or 5% of r²SCAN+rVV10's value.", "zero_point_term_to_add_eV": {"r²SCAN+rVV10": -0.1}}, {"quantity": "saddle's energy from the gas", "definition": "The energy of the saddle less that of the reactants apart. It's negative where the saddle lies below the gas's level.", "eV": {"r²SCAN+rVV10": -0.15, "rev-vdW-DF2": -0.02, "RPBE": 0.58}, "agreement": "The slab's 2 methods with dispersion agree on the sign, and span 0.13 eV, or 87% of r²SCAN+rVV10's value. RPBE, without dispersion, has the opposite sign to r²SCAN+rVV10.", "zero_point_term_to_add_eV": {"r²SCAN+rVV10": -0.07}}, {"quantity": "reverse barrier", "definition": "The energy of the saddle less that of the path's end.", "eV": {"r²SCAN+rVV10": 2.1, "rev-vdW-DF2": 1.74, "RPBE": 1.8}, "agreement": "The slab's 2 methods with dispersion span 0.36 eV, or 17% of r²SCAN+rVV10's value.", "zero_point_term_to_add_eV": {"r²SCAN+rVV10": 0.0}}, {"quantity": "largest rise", "definition": "Each method's own largest rise from one state to a later one, between the reactants and the products, among the states that it calculated. In r²SCAN+rVV10 it's from the path's start to the saddle.", "eV": {"r²SCAN+rVV10": 0.41, "rev-vdW-DF2": 0.43, "RPBE": 0.58}, "agreement": "The slab's 2 methods with dispersion span 0.02 eV, or 5% of r²SCAN+rVV10's value.", "zero_point_term_to_add_eV": {"r²SCAN+rVV10": -0.1}}, {"quantity": "adsorption energy", "definition": "The energy of the path's start less that of the reactants apart. It's negative where the gas binds, before it reacts. Only places near the reacting sites were searched.", "eV": {"r²SCAN+rVV10": -0.55, "rev-vdW-DF2": -0.46, "RPBE": 0.13}, "agreement": "The slab's 2 methods with dispersion agree on the sign, and span 0.09 eV, or 16% of r²SCAN+rVV10's value. RPBE, without dispersion, has the opposite sign to r²SCAN+rVV10.", "zero_point_term_to_add_eV": {"r²SCAN+rVV10": 0.03}}, {"quantity": "reaction energy", "definition": "The energy of the path's end less that of the reactants apart. It's negative where the step releases energy. The product is the minimum in which this path ends, and may not be the lowest.", "eV": {"r²SCAN+rVV10": -2.25, "rev-vdW-DF2": -1.77, "RPBE": -1.22}, "agreement": "The slab's 2 methods with dispersion agree on the sign, and span 0.48 eV, or 21% of r²SCAN+rVV10's value. RPBE, without dispersion, has the same sign as r²SCAN+rVV10.", "zero_point_term_to_add_eV": {"r²SCAN+rVV10": -0.07}}, {"quantity": "reaction energy to the lowest product found", "definition": "The energy of the same bond's splitting, to the lowest product of a separate search over sites and conformers, which a learned potential proposed and DFT relaxed. No path to that product was calculated. This case's series take this value. In it C105 is bonded to H106, H107, H108 and Ti88; Cl109 is bonded to Ti79.", "eV": {"r²SCAN+rVV10": -2.36, "rev-vdW-DF2": -1.87, "RPBE": -1.37}, "agreement": "The slab's 2 methods with dispersion agree on the sign, and span 0.49 eV, or 21% of r²SCAN+rVV10's value. RPBE, without dispersion, has the same sign as r²SCAN+rVV10."}], "rate_constants": {"about": "log₁₀ of rates in s⁻¹ over one saddle at one site, by harmonic transition-state theory. Each takes its method's energies, and r²SCAN+rVV10's quantum vibrations of the atoms that the zero-point terms cover, with those under 50 cm⁻¹ raised to that. The spread is that of the methods with dispersion. It isn't the whole error, since tunnelling, other paths, anharmonic motion and the other atoms' entropy are left out. None is given where a barrier is too low for the theory, or from a molecule that the method binds by under 3kT. They haven't been checked against measurements, and aren't rates of growth or etching.", "tables": [{"of": "From the gas over the saddle. It's for a free site and an ideal gas at 1 Torr, and holds while adsorbed molecules mostly desorb again. None is given where they would mostly fill the site.", "rates": [{"celsius": 25, "log10_per_second": {"r²SCAN+rVV10": null, "rev-vdW-DF2": 3.4, "RPBE": -6.8}}, {"celsius": 250, "log10_per_second": {"r²SCAN+rVV10": 4.5, "rev-vdW-DF2": 3.3, "RPBE": -2.6}, "spread_in_decades": 1.2}, {"celsius": 600, "log10_per_second": {"r²SCAN+rVV10": 4.1, "rev-vdW-DF2": 3.4, "RPBE": -0.1}, "spread_in_decades": 0.7}]}, {"of": "From the path's start over the saddle. The molecule can desorb instead, so this doesn't rank gases by how readily they react.", "rates": [{"celsius": 25, "log10_per_second": {"r²SCAN+rVV10": 7.5, "rev-vdW-DF2": 7.0, "RPBE": null}, "spread_in_decades": 0.5}, {"celsius": 250, "log10_per_second": {"r²SCAN+rVV10": 10.0, "rev-vdW-DF2": 9.7, "RPBE": null}, "spread_in_decades": 0.3}, {"celsius": 600, "log10_per_second": {"r²SCAN+rVV10": 11.4, "rev-vdW-DF2": 11.2, "RPBE": null}, "spread_in_decades": 0.2}]}, {"of": "Backwards from the path's end over the saddle.", "rates": [{"celsius": 25, "log10_per_second": {"r²SCAN+rVV10": -22.7, "rev-vdW-DF2": -16.6, "RPBE": -17.6}, "spread_in_decades": 6.1}, {"celsius": 250, "log10_per_second": {"r²SCAN+rVV10": -7.3, "rev-vdW-DF2": -3.8, "RPBE": -4.4}, "spread_in_decades": 3.5}, {"celsius": 600, "log10_per_second": {"r²SCAN+rVV10": 0.9, "rev-vdW-DF2": 3.0, "RPBE": 2.7}, "spread_in_decades": 2.1}]}]}, "notes": ["rev-vdW-DF2's values are less sure, since the program warned of the path's start and the saddle (density in vacuum).", "RPBE's values are less sure, since the program warned of the path's start, the saddle and the path's end (density in vacuum)."], "states": {"about": "All of these are r²SCAN+rVV10's, unless a key names another method. An atom's number is its place in the cell, and a bonded neighbour is any atom within about 1.3 times the sum of the covalent radii, which at a saddle can be a mere contact. Energies count from the surface before the step, with any arriving gas far away. An imaginary wavenumber is from DFT's curvature along a direction that the optimiser's model gave, so its size is a lower limit. Stiff vibrations are the harmonic ones above 1300 cm⁻¹, of the atoms around the reacting bonds alone. Atoms' moments are Hirshfeld's. Where a molecule has no bound empty level, its LUMO is a state of its box. A d band's centre is taken from 10 eV below the Fermi level to 5 eV above. The dipole is the whole cell's, and is positive where its positive end is on top.", "in_order": [{"state": "the surface before the step", "is": "a minimum", "bonded_neighbours_Å": {"Ti79": "N66 2.00, N104 2.12, N101 2.12, N92 2.12, N102 2.12", "N92": "Ti80 2.12, Ti83 2.12, Ti84 2.12, Ti79 2.12, Ti58 2.16"}, "bader_charges_e": {"Ti79": 1.84, "N92": -1.78}, "work_function_eV": 2.79, "d_band_centres_from_the_fermi_level_eV": {"Ti79": 0.6}, "dipole_e_Å": -0.14}, {"state": "the arriving gas", "is": "a molecule of CH₃Cl", "lengths_Å": {"Cl109–C105": 1.78}, "stiff_vibrations_per_cm": [1375, 1478, 1480, 3066, 3168, 3169], "bonded_neighbours_Å": {"C105": "H108 1.09, H107 1.09, H106 1.09, Cl109 1.78", "Cl109": "C105 1.78"}, "bader_charges_e": {"C105": 0.17, "Cl109": -0.3}, "homo_lumo_gap_eV": {"r²SCAN+rVV10": 7.02}}, {"state": "the path's start", "is": "a minimum", "energy_eV": -0.55, "lengths_Å": {"Cl109–C105": 1.79, "Ti79–Cl109": 2.73, "N92–C105": 3.43}, "stiff_vibrations_per_cm": [1347, 1456, 1481, 3047, 3145, 3168], "bonded_neighbours_Å": {"Ti79": "N66 2.05, N102 2.12, N101 2.12, N92 2.13, N104 2.13, Cl109 2.73", "N92": "Ti84 2.11, Ti80 2.12, Ti83 2.12, Ti79 2.13, Ti58 2.15", "C105": "H107 1.09, H106 1.09, H108 1.09, Cl109 1.79", "Cl109": "C105 1.79, Ti79 2.73"}, "bader_charges_e": {"Ti79": 1.85, "N92": -1.77, "C105": 0.13, "Cl109": -0.32, "sum over the atoms from the gas": -0.03}, "work_function_eV": 2.45, "dipole_e_Å": 0.07}, {"state": "the saddle", "is": "a saddle", "energy_eV": -0.15, "lengths_Å": {"Cl109–C105": 2.17, "Ti79–Cl109": 2.49, "N92–C105": 3.46}, "imaginary_wavenumber_per_cm": 430, "stiff_vibrations_per_cm": [1424, 1434, 3075, 3225, 3240], "bonded_neighbours_Å": {"Ti79": "N66 2.11, N102 2.13, N101 2.13, N104 2.13, N92 2.13, Cl109 2.49", "N92": "Ti84 2.11, Ti80 2.11, Ti83 2.12, Ti58 2.13, Ti79 2.13", "C105": "H107 1.08, H106 1.08, H108 1.08, Cl109 2.17", "Cl109": "C105 2.17, Ti79 2.49"}, "bader_charges_e": {"Ti79": 1.9, "N92": -1.75, "C105": -0.02, "Cl109": -0.5, "sum over the atoms from the gas": -0.4}, "moments_muB": {"cell": 0.63, "Ti79": 0.07, "N92": 0.0, "C105": 0.3, "Cl109": 0.09}, "work_function_eV": 3.1, "dipole_e_Å": -0.36}, {"state": "the path's end", "is": "a minimum", "energy_eV": -2.25, "lengths_Å": {"Cl109–C105": 3.46, "Ti79–Cl109": 2.34, "N92–C105": 3.24}, "stiff_vibrations_per_cm": [1405, 1414, 2989, 3064, 3076], "bonded_neighbours_Å": {"Ti79": "N92 2.12, N104 2.13, N101 2.14, N102 2.14, N66 2.20, Cl109 2.34", "N92": "Ti84 2.11, Ti80 2.12, Ti58 2.12, Ti79 2.12, Ti83 2.13", "C105": "H106 1.09, H107 1.09, H108 1.10, Ti83 2.13", "Cl109": "Ti79 2.34"}, "bader_charges_e": {"Ti79": 1.96, "N92": -1.72, "C105": -0.42, "Cl109": -0.69, "sum over the atoms from the gas": -1.19}, "work_function_eV": 3.99, "dipole_e_Å": -0.93, "other_bonds_since_the_reactants": "Ti83–C105 formed"}]}, "structures": {"about": "Positions in Å of the reacting groups and the atoms that hold them, with the vacuum along +z. The minima and saddles are r²SCAN+rVV10's. The slab is periodic in its plane, so two bonded atoms may be printed a cell apart.", "the path's start": "Ti58 11.17 8.70 10.24; N66 9.11 8.28 10.24; Ti79 9.11 8.29 12.29; Ti80 10.77 10.77 12.24; Ti83 11.60 6.62 12.23; Ti84 13.26 9.12 12.23; N92 11.19 8.70 12.39; N101 7.03 7.87 12.38; N102 8.70 10.36 12.38; N104 9.53 6.20 12.39; C105 10.56 7.31 15.46; H106 11.43 7.83 15.06; H107 10.60 7.24 16.54; H108 10.44 6.33 15.00; Cl109 9.12 8.27 15.02", "the saddle": "Ti58 11.17 8.69 10.23; N66 9.11 8.28 10.26; Ti79 9.11 8.29 12.37; Ti80 10.77 10.77 12.24; Ti83 11.60 6.63 12.24; Ti84 13.26 9.12 12.23; N92 11.20 8.70 12.36; N101 7.02 7.86 12.36; N102 8.70 10.38 12.36; N104 9.53 6.20 12.36; C105 10.86 7.11 15.41; H106 11.65 7.70 14.97; H107 10.83 7.11 16.49; H108 10.62 6.17 14.93; Cl109 9.12 8.28 14.86", "the path's end": "Ti58 11.17 8.66 10.23; N66 9.11 8.29 10.28; Ti79 9.11 8.29 12.48; Ti80 10.76 10.77 12.24; Ti83 11.60 6.62 12.54; Ti84 13.26 9.11 12.24; N92 11.19 8.70 12.36; N101 7.02 7.86 12.32; N102 8.70 10.38 12.32; N104 9.53 6.21 12.36; C105 11.79 6.51 14.67; H106 11.89 7.51 15.09; H107 10.88 6.07 15.10; H108 12.65 5.91 14.98; Cl109 8.91 8.42 14.80"}, "notes_on_the_results": {"doubts": ["The program warned of the lowest product in RPBE (density in vacuum).", "The program warned of the electronic state or energy of the path's start (density in vacuum).", "The program warned of the electronic state or energy of the saddle (density in vacuum).", "The program warned of the electronic state or energy of the path's end (density in vacuum)."]}, "run_times": ["search for the step's paths with the learned potential PET-MAD and D3(BJ) (109 atoms): 2,572 s on 16 vCPUs (AMD EPYC).", "starts for a second search with the learned potential PET-MAD and D3(BJ) (109 atoms): 253 s on 8 vCPUs (AMD EPYC).", "searches for saddles and their ends with a learned potential, and not DFT (109 atoms): 30 s on one shared H100.", "single points on a second search's paths with the learned potential PET-MAD and D3(BJ) (109 atoms): 38 s on 4 vCPUs (AMD EPYC).", "r²SCAN+rVV10 relaxation, with the learned potential PET-MAD choosing the steps, 5 runs (104 to 109 atoms): 102 to 489 s each on 16 vCPUs (AMD EPYC, AMD EPYC 9755, Intel Xeon 6975P-C).", "r²SCAN+rVV10 single point, with a search for lower electronic states, 8 runs (104 to 109 atoms): 636 to 1,669 s each on 16 vCPUs (AMD EPYC, AMD EPYC 9755, Intel Xeon).", "r²SCAN+rVV10 relaxation of a molecule in the DFT code, with the learned potential PET-MAD choosing the steps (5 atoms): 14 s on 8 vCPUs (AMD EPYC).", "r²SCAN+rVV10 single point of a molecule in the DFT code, with a search for lower electronic states (5 atoms): 18 s on 8 vCPUs (AMD EPYC).", "r²SCAN+rVV10 search for saddles and their ends in the DFT code, with the learned potential PET-MAD choosing the steps (109 atoms): 3,090 s on 16 vCPUs (AMD EPYC).", "r²SCAN+rVV10 search for saddles and their ends in the DFT code, with the learned potential PET-MAD choosing the steps (109 atoms): 35,602 s on 32 vCPUs (AMD EPYC).", "r²SCAN+rVV10 single point, with a search for lower electronic states, 3 runs (109 atoms): 330 to 483 s each on 32 vCPUs (AMD EPYC).", "rev-vdW-DF2 single point, with a search for lower electronic states, 2 runs (104 to 109 atoms): 280 to 679 s each on 16 vCPUs (AMD EPYC, AMD EPYC 9755).", "RPBE single point, with a search for lower electronic states, 2 runs (104 to 109 atoms): 257 to 508 s each on 16 vCPUs (AMD EPYC, Intel Xeon 6975P-C).", "rev-vdW-DF2 single point of a molecule in the DFT code, with a search for lower electronic states (5 atoms): 15 s on 8 vCPUs (AMD EPYC).", "RPBE single point of a molecule in the DFT code, with a search for lower electronic states (5 atoms): 9 s on 8 vCPUs (AMD EPYC).", "rev-vdW-DF2 single points on 3 structures in the DFT code, with a search for lower electronic states (109 atoms): 564 s on 32 vCPUs (AMD EPYC).", "RPBE single points on 3 structures in the DFT code, with a search for lower electronic states (109 atoms): 784 s on 32 vCPUs (AMD EPYC).", "r²SCAN+rVV10 force constants by finite differences in the DFT code, 3 runs (104 to 109 atoms): 4,046 to 7,943 s each on 16 vCPUs (Intel Xeon, Intel Xeon 6975P-C).", "r²SCAN+rVV10 force constants by finite differences in the DFT code (5 atoms): 63 s on 8 vCPUs (AMD EPYC).", "r²SCAN+rVV10 force constants by finite differences in the DFT code (109 atoms): 5,094 s on 32 vCPUs (Intel Xeon)."]}